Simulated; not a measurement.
{"formula": "MoO3", "space_group": "Pnma", "property": "relaxed structure and ground state", "method": {"name": "vdW-DF-cx", "program": "VASP 6.6.1", "in_general": "The crystal is relaxed with density functional theory in VASP, a plane-wave PAW code, using vdW-DF-cx, a nonlocal van der Waals functional, with spin. DFT starts from a learned potential's guess (PET-MAD or PET-OMat) where that lies near the starting structure, and from the starting structure too where the guess goes far. A few collinear magnetic orders are tried wherever a moment survives, and the relaxation keeps the starting symmetry unless such an order lowers it. All this is at 0 K, for perfectly ordered crystals, without zero-point energy, spin–orbit coupling or a Hubbard U. VASP gives the energies, forces and stresses, and our own optimiser moves the atoms and the cell, with the stress corrected for the finite cutoff."}, "structure": {"cell": {"a": 14.394, "b": 3.695, "c": 3.894}, "sites": [["Mo", "4c", 0.1005, 0.25, 0.0715], ["O", "4c", 0.0849, 0.25, 0.5199], ["O", "4c", 0.2166, 0.25, 0.0315], ["O", "4c", 0.4363, 0.25, 0.4988]], "relaxed_in": "vdW-DF-cx", "starting_structure": "a measured one from the Crystallography Open Database", "before_relaxation": {"space_group": "Pnma", "cell": {"a": 13.86, "b": 3.697, "c": 3.962}, "sites": [["Mo", "4c", 0.1013, 0.25, 0.085], ["O", "4c", 0.0881, 0.25, 0.5211], ["O", "4c", 0.2212, 0.25, 0.0348], ["O", "4c", 0.4361, 0.25, 0.5019]]}}, "values": {"volume_Å3_per_atom": 12.94, "density_g_per_cm3": 4.62, "formation_energy_eV_per_atom": -1.961, "band_gap_eV": 1.78, "least_direct_gap_eV": 2.67, "magnetic_order": "none"}, "measured": ["Measured at an unlisted temperature: a = 13.860 Å, b = 3.697 Å and c = 3.962 Å (Sitepu, Powder Diffraction, 2009; COD 9014987). The relaxed volume is 2.0% larger. In the measured cell, the relaxed fractional coordinates put every atom within 0.07 Å of its measured place."], "notes_on_the_results": {"notes": ["Relaxed MoO₃: space group Pnma, 16 atoms in the primitive cell, 12.94 Å³ per atom, 4.62 g/cm³", "Neighbours: Mo has 6 O at 1.68 to 2.38 Å [MoO₆ octahedron, uneven bonds, angles 73 to 105°]. O1 has 2 Mo at 1.76 and 2.16 Å (167° apart). O2 has 1 Mo at 1.68 Å. O3 has 3 Mo (2 at 1.94 and 1 at 2.38 Å, the nearest two 144° apart). The shortest Mo–Mo distance is 3.48 Å.", "The strongest bonds, judged by their lengths, form layers, and the shortest contact between those is O–O at 2.85 Å.", "Formation energy: −1.961 eV per atom, from bcc Mo (space group Im-3m) and O₂ molecules.", "Magnetism: no moments survive from a start with parallel spins.", "Band gap (vdW-DF-cx): 1.78 eV, indirect, from the zone-boundary point k = (0, 0.5, 0.5) to Γ. The least direct gap is 2.67 eV, at Γ. Here k is in the reciprocal axes of the conventional cell."]}, "run_times": {"this_calculation": ["VASP, vdW-DF-cx single point (16 atoms, 24 k-points, spin-polarised, light settings): 45 s on 32 vCPUs (Intel Xeon).", "The learned potential PET-OMat, finite-difference Hessian to precondition DFT's relaxation, 2 runs (16 atoms): 7 to 8 s each on 4 vCPUs (AMD EPYC).", "VASP, vdW-DF-cx relaxation, 2 runs (16 atoms): 3.8 min (112 k-points, 3 steps) and 6.3 min (24 k-points, 6 steps) on 32 vCPUs (AMD EPYC).", "VASP, vdW-DF-cx single point with band energies (16 atoms, 50 k-points, bands at 75 k-points): 2.0 min on 32 vCPUs (AMD EPYC).", "Together these used 6.9 vCPU-hours."]}}